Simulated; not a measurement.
{"formula": "Pb2AuNpO8", "space_group": "C2/m", "property": "Bader charges", "method": {"name": "r²SCAN, with Bader's analysis of the density", "program": "our DFT code", "known_error": "In our tests on over 100 crystals, our DFT code's and VASP's mean charges of an element differed by 0.01 e in the median, and by about 0.3 e at most, in perchlorates, where our DFT code's match a calculation with all the electrons."}, "notes": ["Sites are numbered by element in the order of the structure's list, and are given only where an element's atoms differ by 0.05 e or more.", "A Bader charge is not an oxidation state: in a salt it's usually smaller, and in an alloy it also counts how the atoms share the space.", "Our own script averages the atoms' charges, and gives any maximum of the density on a bond between two like atoms of a non-metal or metalloid to those atoms.", "Electrons between the atoms, as in an electride, count as an atom's unless the density has a maximum there.", "The values leave out spin–orbit coupling.", "The remaining notes are on the crystal's structure and ground state.", "A partly filled 5f shell has several states in r²SCAN, and a calculation can end in one that is up to 0.1 eV per atom above the lowest, with another gap and another ranking of the magnetic orders.", "The ground state's moments on neptunium are the spins alone, without the orbital moments that spin–orbit coupling brings. The real moments on neptunium, and their order, may be quite different, or they may vanish.", "r²SCAN puts the filled 5f levels of neptunium too high and the empty ones too low, which can close a gap, and then makes its magnetic order unreliable.", "Without a U, r²SCAN can turn an insulating oxide or halide with moments into a metal.", "r²SCAN can give a metal moments that are too large, or that the real one lacks, and can choose the wrong order."], "caution": "The crystal's structure or ground state is in some doubt; see the notes after the results.", "structure": {"cell": {"a": 7.356, "b": 6.939, "c": 6.941, "beta": 97.67}, "sites": [["Pb", "4i", 0.4682, 0, 0.2424], ["Au", "2a", 0, 0, 0], ["Np", "2c", 0, 0, 0.5], ["O", "4g", 0, 0.295, 0], ["O", "4h", 0, 0.3067, 0.5], ["O", "4i", 0.1659, 0, 0.2516], ["O", "4i", 0.2115, 0, 0.6808]], "relaxed_in": "r²SCAN", "starting_structure": "a calculated one from the Alexandria database"}, "values": {"mean_charges_e": {"Pb": 2.0, "Au": 1.2, "Np": 2.85, "O": -1.01}, "charges_of_unlike_sites_e": {"O1": -0.96, "O2": -1.08, "O3": -1.02, "O4": -0.97}, "mean_basin_volumes_Å3": {"Pb": 16.0, "Au": 17.9, "Np": 14.2, "O": 13.9}}, "ground_state": {"method": "r²SCAN", "program": "our DFT code", "energy_above_hull_meV_per_atom": 85, "magnetic_order": "ferromagnetic", "kind_of_order_is_decided_in_this_method": false}, "notes_on_the_results": {"notes": ["The remaining notes are on the crystal's structure and ground state.", "The magnetic order is undecided, since the lowest states are too close to rank with confidence."]}, "run_times": {"this_property": ["Our DFT code, r²SCAN single point with Bader charges (12 atoms, 576 k-points, spin-polarised): 69 s on 16 vCPUs (Intel Xeon)."]}}